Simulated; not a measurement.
{"formula": "Ti3WMn2", "space_group": "P4/mmm", "property": "optical response and colour of a metal", "method": {"name": "r²SCAN", "program": "dft", "known_error": "In our tests on 21 metals, its reflectance near 633 nm missed the measured one by 4 percentage points in the median, but by 19 to 28 in copper, TiN and AuAl₂, and in an earlier test by 38 in VN."}, "notes": ["The spectrum is that of independent particles, without local fields or spin–orbit coupling. The free electrons' damping isn't calculated, but taken as 0.1 eV. The transitions between bands are smeared by 0.1 eV, and their lifetimes, which would smooth peaks and dips, are left out.", "A reflectance is a flat surface's at normal incidence, and the colour is that of its mirror reflection in daylight. They and ε are means over polarisations. The film is free-standing and has that mean ε, and the sunlight is AM1.5G. The sphere is far smaller than the wavelength, and a value for a range is a mean over photon energy. The dip is the lowest clear local minimum from 390 to 750 nm, and its place is only rough.", "These are the figures of the magnetic order that is given, and can change much with that order. The plasma energy and colour can be far off if the moments are false.", "The lowest plasmon is taken as the first energy at which ε₁ rises through zero with an ε₂ under 2, or under 5 if that zero is sharp. The strongest peak of energy loss can lie far higher. Over 8 eV ε₁ often grazes zero, so the plasmon can be many eV wide, and another zero could have counted. Its energy hasn't been tested against measurement.", "The remaining notes are on the crystal's structure and ground state.", "r²SCAN can give a metal moments that are too large, or that the real one lacks, and can choose the wrong order.", "r²SCAN's large moments on Mn made several metals' volumes over 5% too large in our tests."], "structure": {"cell": {"a": 3.197, "c": 9.078}, "sites": [["Ti", "1a", 0, 0, 0], ["Ti", "2g", 0, 0, 0.3341], ["W", "1d", 0.5, 0.5, 0.5], ["Mn", "2h", 0.5, 0.5, 0.1568]], "relaxed_in": "r²SCAN", "starting_structure": "a calculated one from the Alexandria database"}, "values": {"unscreened_plasma_energy_of_free_electrons_eV": 3.75, "least_unscreened_plasma_energy_over_polarisations_eV": 1.58, "polarisation_of_plasmon_and_onset": "across c", "lowest_plasmon_eV": 14.62, "interband_onset_eV": null, "reflectance_percent": {"450 nm": 45, "550 nm": 51, "633 nm": 51, "650 nm": 51}, "permittivity_at_633_nm": {"ε1": 0.52, "ε2": 17}, "dip_in_reflectance": {"wavelength_nm": 460, "reflectance_percent": 45}, "interband_ε2": {"0.5 eV": 115, "0.75 eV": 55, "1 eV": 32, "1.25 eV": 30, "1.5 eV": 27, "2 eV": 17, "3 eV": 16, "5 eV": 11}, "colour_CIELAB": {"L*": 76, "a*": -1, "b*": 5, "C*": 5}, "sunlight_absorbed_by_an_opaque_piece_percent": 41, "daylight_through_a_10_nm_film_percent": 26, "width_of_hyperbolic_range_eV": 0.0, "absorption_of_a_small_sphere_in_water_um2_per_um3": {"400 to 700 nm": 14, "700 to 1350 nm": 5.2}, "mean_interband_ε2_from_800_to_2500_nm": 46}, "ground_state": {"method": "r²SCAN", "program": "dft", "energy_above_hull_meV_per_atom": 54, "magnetic_order": "antiferromagnetic"}, "notes_on_the_results": {"notes": ["The free electrons' plasma energy is 3.75 eV (4.5 across c and 1.6 along c). The plasmon is given for light polarised across c, where the crystal conducts best. That polarisation's ε₁ first rises through zero at 1.95 eV, but with an ε₂ of 17 that is too damped to count as a plasmon. The lowest zero that is sharp, or has little loss, is the plasmon at 14.62 eV.", "Up to 8 eV, the mean ε₂ of the transitions between bands has a local peak of 19 at 3.7 eV. For light polarised across c, the ε₂ of the transitions between bands is already over 1 at 0.3 eV, the lowest energy that is looked at, so no onset is given. A clear window, in which it stays under 1 just above the plasmon, is looked for only where the plasmon lies under 5 eV.", "The absorption of a small sphere of it in water has no strong, clear peak between 0.5 and 5 eV, but rises to 44 μm² per μm³ by 5 eV. The sphere's plasmon needs ε₁ near −3.5 and a small ε₂.", "From 0.3 eV, the lowest energy that is looked at, to 0.56 eV, ε₁ is negative for one polarisation and positive for another, and that is the widest of several such stretches. But to count as hyperbolic it has to be larger in size than ε₂ in both, and no such range is 0.05 eV wide. Within that stretch it comes nearest at 0.30 eV, where ε is −159 + 197i across c and 78 + 144i along c."]}, "run_times": {"this_property": ["r²SCAN single point with independent-particle optics (12 atoms, 484 k-points, 242-point k-mesh for the optics, 201 bands, k·p interpolation between the k-points, spin-polarised): 78 s on 16 vCPUs (AMD EPYC)."]}}